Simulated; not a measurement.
{"formula": "C16H24Mn2N2O10", "space_group": "P-1", "property": "refractive index and optical absorption", "method": {"name": "r²SCAN+rVV10 by independent particles, moved to HSE06's gap, without excitons, local fields, phonons or spin–orbit coupling", "program": "dft", "known_error": "We have no test on magnets, and in our tests on 54 other crystals with direct gaps over 1.2 eV, it missed the refractive index measured below the gap by 3% on average."}, "notes": ["In a magnet one shift for all transitions is crude, and those within an ion's own shell, which colour many such crystals, are missing. Local fields would lower the index and the absorption most for light polarised perpendicular to its layers. In our tests on four layered semiconductors, that index less the one within the layers was 0.2 to 0.6 too high, so a large birefringence may be half the real one, and a small one many times too small or of the wrong sign.", "The onsets share the error of HSE06's gap. We have no test on such salts of divalent manganese, and in our tests on ten ionic halides without moments, to which it gave 4 to 6 eV, HSE06 was 1.1 to 2.6 eV narrower than the measured band gap.", "Coordinates of k are in the reciprocal axes of the conventional cell.", "The remaining notes are on the crystal's structure and ground state.", "Without a U, the gap in r²SCAN+rVV10 of a compound with moments on an open d shell can be several times too narrow.", "r²SCAN+rVV10 can choose the wrong magnetic order, or give one to a crystal that really has none."], "structure": {"cell": {"a": 6.412, "b": 7.955, "c": 10.248, "alpha": 100.66, "beta": 102.93, "gamma": 105.63}, "sites": [["N", "2i", 0.0508, 0.2819, 0.0418], ["H", "2i", 0.0184, 0.5108, 0.8386], ["H", "2i", 0.06, 0.4021, 0.3783], ["H", "2i", 0.051, 0.9889, 0.7633], ["H", "2i", 0.2553, 0.205, 0.83], ["H", "2i", 0.2442, 0.6479, 0.9893], ["H", "2i", 0.2454, 0.4579, 0.6912], ["H", "2i", 0.1829, 0.7308, 0.8404], ["H", "2i", 0.3431, 0.491, 0.1672], ["H", "2i", 0.2493, 0.0463, 0.9296], ["H", "2i", 0.2837, 0.2914, 0.225], ["H", "2i", 0.3958, 0.5508, 0.584], ["H", "2i", 0.3921, 0.2962, 0.0808], ["Mn", "2i", 0.3982, 0.9693, 0.3541], ["C", "2i", 0.0218, 0.8393, 0.0813], ["C", "2i", 0.039, 0.4165, 0.4821], ["C", "2i", 0.1091, 0.6483, 0.9035], ["C", "2i", 0.1431, 0.0961, 0.8579], ["C", "2i", 0.1479, 0.7505, 0.5205], ["C", "2i", 0.2598, 0.4342, 0.5859], ["C", "2i", 0.281, 0.3434, 0.1331], ["C", "2i", 0.3357, 0.2707, 0.5562], ["O", "2i", 0.1448, 0.7891, 0.4063], ["O", "2i", 0.2299, 0.896, 0.1452], ["O", "2i", 0.2876, 0.1842, 0.4309], ["O", "2i", 0.2976, 0.8351, 0.6342], ["O", "2i", 0.4496, 0.2341, 0.6578]], "relaxed_in": "r²SCAN+rVV10", "starting_structure": "a measured one from the Crystallography Open Database"}, "values": {"refractive_index_at_long_wavelengths": 1.62, "electronic_permittivity": 2.61, "refractive_index_at_589_nm": 1.63, "refractive_index_at_589_nm_by_polarisation": {"at 48° from b": 1.58, "at 33° from a": 1.59, "at 38° from c": 1.73}, "birefringence_at_long_wavelengths": 0.145, "birefringence_at_589_nm": 0.155, "abbe_number": 53, "onset_of_direct_absorption_at_1_per_μm_eV": 4.63, "onset_above_band_gap_eV": 0.18, "onset_of_direct_absorption_at_10_per_μm_eV": 6.29, "direct_absorption_at_589_nm_per_μm": 0, "efficiency_of_an_ideal_solar_cell_0.5_μm_thick_by_direct_absorption_percent": 0.0}, "ground_state": {"method": "r²SCAN+rVV10", "program": "dft", "energy_above_hull_meV_per_atom": 122, "magnetic_order": "antiferromagnetic"}, "notes_on_the_results": {"notes": ["Every transition is moved up by 1.78 eV, which makes the least direct gap 4.51 eV, as in HSE06. The band gap in HSE06 is 4.45 eV, and without phonons nothing is absorbed between the two.", "The transition across r²SCAN+rVV10's least direct gap, at the zone-boundary point k = (0, 0.5, 0), is forbidden or nearly so: its Kane energy 2|p|²/m is under 0.01 eV. No transition at that point up to 3.0 eV higher has a mean Kane energy of 1 eV.", "Some polarisation reaches 1 per μm at 4.52 eV, and each has done so by 5.95 eV. But they don't all reach it at once until 6.27 eV.", "Up to 12 eV, the mean ε₂, smoothed, has peaks of 1.4 at 6.4 eV, 1.5 at 7.1 eV, 2.0 at 8.7 eV and 1.8 at 10.0 eV."]}, "run_times": {"this_property": ["HSE06 single point with band energies (54 atoms, 18 k-points, bands at 6 k-points, spin-polarised): 2.2 min on 16 vCPUs (AMD EPYC).", "r²SCAN+rVV10 single point with independent-particle optics, 2 runs (54 atoms, 96 k-points, spin-polarised): 2.9 min (1 k-point for the optics, 84 empty bands) and 54 min (132 empty bands) on 16 vCPUs (AMD EPYC).", "Together these used 16 vCPU-hours."]}}